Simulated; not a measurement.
{"formula": "FeTi3Sn2(PO4)6", "space_group": "P1", "property": "relaxed structure and formation energy", "method": {"name": "r²SCAN+U (U = 2.5 eV on Fe and 1.4 eV on Ti)", "program": "dft", "known_error": "On oxides and halides with a U in our tests, it missed measured formation enthalpies by 0.03 eV per atom and volumes by 1% on average. Its competing phases and elements may have used one too. Put on one zero, their energies agreed within 0.13 meV per atom in nine of ten, but about one magnetic run in fifty ended in another state."}, "notes": ["The values with spin–orbit coupling rest on a further run, with no atom moved and the spins started along c. All the others leave it out.", "The hull is built from a list of measured and predicted phases of these elements, in the same method. Most of those were relaxed by a learned potential and then loosely by DFT, which in a few left the potential's cell as it was.", "The energies of the metals with a U, and of O₂, F₂ and Cl₂, each have a shift that is fitted to measured formation enthalpies.", "A label such as Ti1 counts that element's sites, in the structure's order.", "The formation energy is relative to Fe's fitted energy, Ti's fitted energy, grey Sn, black P (measured enthalpies usually start from red P or else from white P, which lies higher) and O₂'s fitted energy.", "Our list of phases has no other structure of this formula, so none was compared.", "The relaxed crystal is itself among the listed phases, one from the Materials Project.", "In our tests on oxides, the gap in r²SCAN with a U missed measured ones by 0.5 eV on average, and was about as often too wide as too narrow.", "r²SCAN+U can choose the wrong magnetic order, or give one to a crystal that really has none.", "With a U, an order of the d orbitals can distort a crystal far more than it really does."], "caution": "Some of these results are doubtful; see the notes after them.", "structure": {"cell": {"a": 8.374, "b": 8.376, "c": 9.143, "alpha": 90.04, "beta": 117.13, "gamma": 119.96}, "sites": [["Fe", "1a", 0, 0, 0], ["Ti", "1a", 0.0244, 0.5127, 0.5374], ["Ti", "1a", 0.6107, 0.3056, 0.9181], ["Ti", "1a", 0.6307, 0.8163, 0.4467], ["Sn", "1a", 0.2641, 0.1332, 0.3976], ["Sn", "1a", 0.3534, 0.6774, 0.029], ["P", "1a", 0.1038, 0.4172, 0.2267], ["P", "1a", 0.1111, 0.2061, 0.733], ["P", "1a", 0.5246, 0.9062, 0.7315], ["P", "1a", 0.5404, 0.1235, 0.2286], ["P", "1a", 0.8099, 0.6882, 0.2271], ["P", "1a", 0.8231, 0.619, 0.732], ["O", "1a", 0.0037, 0.8024, 0.8784], ["O", "1a", 0.0697, 0.2033, 0.8771], ["O", "1a", 0.0732, 0.2189, 0.2056], ["O", "1a", 0.1226, 0.4769, 0.3932], ["O", "1a", 0.1492, 0.3889, 0.6796], ["O", "1a", 0.2884, 0.7614, 0.6778], ["O", "1a", 0.307, 0.1973, 0.7811], ["O", "1a", 0.3255, 0.571, 0.2466], ["O", "1a", 0.3526, 0.134, 0.2082], ["O", "1a", 0.4916, 0.9212, 0.2475], ["O", "1a", 0.5366, 0.8866, 0.5662], ["O", "1a", 0.5582, 0.1425, 0.0705], ["O", "1a", 0.58, 0.1105, 0.7791], ["O", "1a", 0.6529, 0.5133, 0.0686], ["O", "1a", 0.6648, 0.4687, 0.7775], ["O", "1a", 0.6712, 0.8683, 0.8753], ["O", "1a", 0.6763, 0.7564, 0.2475], ["O", "1a", 0.6805, 0.6532, 0.5678], ["O", "1a", 0.7479, 0.2698, 0.3948], ["O", "1a", 0.9143, 0.0292, 0.5682], ["O", "1a", 0.9146, 0.6453, 0.3926], ["O", "1a", 0.9172, 0.5303, 0.6791], ["O", "1a", 0.9271, 0.4163, 0.0689], ["O", "1a", 0.9876, 0.8561, 0.2067]], "relaxed_in": "r²SCAN+U (U = 2.5 eV on Fe and 1.4 eV on Ti)", "before_relaxation": {"source": "a calculated one from the Materials Project", "space_group": "R3", "cell": {"a": 8.656, "c": 23.023}, "sites": [["Fe", "3a", 0, 0, 0], ["Ti", "3a", 0, 0, 0.1902], ["Ti", "3a", 0, 0, 0.4941], ["Ti", "3a", 0, 0, 0.7023], ["Sn", "3a", 0, 0, 0.3324], ["Sn", "3a", 0, 0, 0.8643], ["P", "9b", 0.0024, 0.2945, 0.095], ["P", "9b", 0.0546, 0.6746, 0.2637], ["O", "9b", 0, 0.8164, 0.5422], ["O", "9b", 0.0332, 0.1935, 0.7547], ["O", "9b", 0.0336, 0.8447, 0.2581], ["O", "9b", 0.0543, 0.2334, 0.0405], ["O", "9b", 0.1512, 0.4834, 0.1117], ["O", "9b", 0.1606, 0.6943, 0.3197], ["O", "9b", 0.1613, 0.6953, 0.5994], ["O", "9b", 0.1639, 0.4683, 0.8159]]}}, "values": {"formation_energy_eV_per_atom": -2.577, "energy_above_hull_meV_per_atom": 5, "band_gap_eV": 1.08, "gap_is_direct": true, "least_direct_gap_eV": 1.08, "density_g_per_cm3": 3.54, "volume_Å3_per_atom": 13.12, "magnetic_order": "ferromagnetic", "kind_of_order_is_decided_in_this_method": false, "net_moment_μB_per_formula_unit": 4.0, "formation_energy_with_spin_orbit_eV_per_atom": -2.576, "band_gap_with_spin_orbit_eV": 1.08, "dimensions_of_bonding": 3, "is_polar": true, "nearest_neighbours_Å": {"P–O": 1.5, "Ti–O": 1.85, "Fe–O": 2.01, "Sn–O": 2.17}, "neighbours": {"Fe": "6 O at 2.01 to 2.27 Å [FeO₆ octahedron, uneven bonds, angles 75 to 101°]", "Ti1 and Ti2": "6 O at 1.91 to 2.00 Å [TiO₆ octahedron]", "Ti3": "6 O (3 at 1.85, 2 at 2.13 and 1 at 2.14 Å) [TiO₆ octahedron, uneven bonds, angles 73 to 100°]", "Sn1": "3 O (1 at 2.17 and 2 at 2.18 Å) [SnO₃ trigonal pyramid]", "Sn2": "3 O at 2.24 Å [SnO₃, with angles of 69°]", "P1, P2, P3, P4, P5 and P6": "4 O at 1.50 to 1.57 Å", "O1, O2 and O16": "1 P at 1.50 to 1.51 Å and 1 Fe at 2.01 to 2.05 Å (P–O–Fe 130 to 131°)", "O3, O9 and O24": "1 P at 1.54 to 1.55 Å, 1 Sn at 2.17 to 2.18 Å and 1 Fe at 2.26 to 2.27 Å", "O4, O5, O6, O7, O11, O12, O13, O14, O15, O18, O19, O20, O21, O22 and O23": "1 P at 1.51 to 1.57 Å and 1 Ti at 1.85 to 2.00 Å (P–O–Ti 147 to 157°)", "O8, O10 and O17": "1 P at 1.56 Å, 1 Ti at 2.13 to 2.14 Å and 1 Sn at 2.24 Å"}, "shortest_distances_of_other_pairs_Å": {"Fe–Sn": 3.09, "Ti–Sn": 3.25}, "lowest_mixture_of_other_formulas": [{"formula": "Ti4Sn(PO4)6", "space_group": "R-3", "share_of_atoms": 0.729, "formation_energy_eV_per_atom": -2.755, "structure_is_by_analogy": true}, {"formula": "Sn3(PO4)2", "space_group": "P2_1/c", "share_of_atoms": 0.15, "formation_energy_eV_per_atom": -2.084, "structure_is_from": "the Materials Project"}, {"formula": "Fe3(PO4)2", "space_group": "P2_1/c", "share_of_atoms": 0.12, "formation_energy_eV_per_atom": -2.156, "structure_is_from": "the Materials Project"}], "energy_above_that_mixture_meV_per_atom": 5}, "notes_on_the_results": {"notes": ["DFT reaches this structure both by itself and after a learned potential has taken the relaxation's first steps. No distortion of lower symmetry was looked for, except any that an order of spins or orbitals brings, so the crystal may be unstable against one.", "The crystal's structure is within 0.1 Å of space group R3.", "The crystal's relaxation began in space group R3 with 36 atoms in the primitive cell, and didn't keep that symmetry.", "Through its 6 O, Fe shares a face with 1 Sn, and corners with 6 P. Through their 6 O, Ti1 and Ti2 each share corners with 6 P. Through its 6 O, Ti3 shares a face with 1 Sn, and corners with 6 P. Through its 3 O, Sn1 shares a face with 1 Fe, and corners with 3 P. Through its 3 O, Sn2 shares a face with 1 Ti, and corners with 3 P. Through their 4 O, P1, P4 and P5 each share corners with 1 Fe, 3 Ti and 2 Sn. Through their 4 O, P2, P3 and P6 each share corners with 1 Fe and 3 Ti.", "The magnetic order is undecided, since the lowest states are too close to rank with confidence. The spins lie 8.4 Å or more apart and hardly couple, so they would be paramagnetic at all but the lowest temperatures.", "Occupations of the d shells' natural orbitals, out of 1 for each spin, with U = 2.5 eV on Fe and 1.4 eV on Ti: Fe, majority 1.00 × 3, 0.99 × 2 and minority 0.98, 0.09, 0.08, 0.03 × 2; Ti3, 0.27 × 2, 0.17 × 2, 0.16 in both spins; Ti1, 0.27 × 2, 0.17, 0.16 × 2 in both spins; Ti2, 0.27 × 2, 0.17, 0.16 × 2 in both spins.", "The electrons with a U may settle in several states, and this is the lowest that a search found in this cell. The orbitals with a U have less symmetry than the starting structure, and the atoms were free to follow.", "The band gap is direct, at the zone-boundary point k = (0, 0, 0.5). Both edges of the gap belong to the minority spin. The conduction bands are as low at the zone-boundary point k = (0, 0.5, −0.5), to within 0.01 eV. Here k is in the reciprocal axes of the conventional cell."]}, "run_times": {"relaxation_and_ground_state": ["The learned potential PET-OMat, first guess at the structure, which DFT may not use (36 atoms): 11 s on 4 vCPUs (Intel Xeon).", "r²SCAN+U single point, 11 runs (36 atoms): from 20 s to 4.3 min (both of those: 25 k-points, spin-polarised) on 4 vCPUs, summing to 18 min.", "r²SCAN+U single point, 12 runs (spin-polarised): from 34 s (36 atoms, 24 k-points, light settings) to 4.7 min (72 atoms, 40 k-points) on 16 vCPUs (AMD EPYC), summing to 17 min.", "r²SCAN+U search for the lowest filling of the orbitals, 4 runs (36 atoms, spin-polarised, light settings): from 70 s to 26 min (both of those: 8 k-points) on 4 vCPUs, summing to 36 min.", "r²SCAN+U relaxation, 2 runs (36 atoms, 25 k-points, spin-polarised): 2.3 min (10 steps) and 3.9 min (8 steps) on 4 vCPUs (Intel Xeon).", "r²SCAN+U relaxation, 3 runs (36 atoms, spin-polarised): from 8 s (80 k-points, 2 steps) to 9 s (3×3×3 k-mesh, 5 steps) on one H100 GPU, summing to 25 s.", "r²SCAN+U relaxation (36 atoms, 3×3×3 k-mesh, spin-polarised, 10 steps): 4.3 min on 16 vCPUs (Intel Xeon 6975P-C).", "r²SCAN+U single point with band energies (36 atoms, 80 k-points, bands at 120 k-points, spin-polarised): 2.5 min on 16 vCPUs (AMD EPYC).", "r²SCAN+U single point with band energies (36 atoms, 80 k-points, bands at 82 k-points, spin-polarised): 7 s on one H100 GPU.", "r²SCAN+U single point with band energies (36 atoms, 3×3×3 k-mesh, bands at 20 k-points, spin-polarised): 2.2 min on 4 vCPUs (Intel Xeon 6975P-C).", "r²SCAN+U+SOC single point with band energies (36 atoms, 3×3×3 k-mesh, bands at 20 k-points): 9.1 min on 16 vCPUs (AMD EPYC).", "Together these used 13 vCPU-hours and 33 s of an H100."]}}